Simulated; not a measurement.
{"title": "Cl• taking H from (*C)₃SiH, on 4H-SiC(0001), with one H on each top Si atom", "sort": "abstraction by a radical", "process": "chemical etching, by neutral molecules or atoms in a vacuum, with no ions, light or solvent", "equation": "(*C)₃SiH + Cl(g) → (*C)₃Si• + HCl(g)", "notation": "A star marks an atom that is bound to the rest of the solid, a dot a dangling bond, and (g) one molecule or atom in the gas.", "surface": "4H-SiC(0001), with one H on each top Si atom.", "molecules": ["Cl, chlorine atom"], "series": [{"series": "A radical takes an atom from the surface (the surface: 4H-SiC(0001), with one H on each top Si atom; the site: 1; the bond: to H; the atom's end groups: H; the atom's bonds to the solid: 3)", "what_changes": "the etchant", "here": "Cl"}, {"series": "A radical takes an atom from the surface (the etchant: Cl; the atom's end groups: H; the atom's bonds to the solid: 3; the kind of bond: an end group's)", "what_changes": "the surface and its site", "here": "4H-SiC(0001), with one H on each top Si atom; site 1; (*C)₃SiH; bond to H"}], "method": {"slab": "The slab was cut from the bulk crystal, with 4 bilayers and an H-capped back. The lowest bilayer and its H are held. For this record DFT relaxed all but the 36 held atoms of the slab's 120 (Si₄₈C₄₈H₂₄), in a periodic cell of 10.65 by 10.65 Å at 120° (0.98 nm²) that is 27.5 Å high. The cell's sides and the held atoms' places were set beforehand, with our DFT code, another plane-wave PAW code.", "dft": "Plane-wave PAW DFT in VASP 6.6.1, with a cutoff of 500 eV, the Γ point alone, Gaussian smearing of 0.01 eV and a dipole correction. Each gas is one molecule in a box, at the same cutoff. The PAW datasets are VASP's C_GW_new, Cl_h, H_GW and Si, whose projectors are applied in real space on slabs. Structures were converged on r²SCAN+rVV10's own forces, to 0.03 eV/Å unless a doubt says otherwise, by our optimiser, in which a learned potential only chooses the next point. Each energy is then a single point from a fresh start, with its total moment held at a whole number. Where a closed shell on a slab had orbitals that polarise easily, or a narrow gap, a start with opposed moments was tried too, and a triplet if that won, if the gap was narrow or, in r²SCAN+rVV10, if one atom had filled and empty levels close together. A molecule with a small gap was tried at other total moments. Other methods began from r²SCAN+rVV10's moments, and on a slab kept an open shell's total. The lowest state is given, and that search can miss a lower one. The values in HSE06-D3(BJ), rev-vdW-DF2 and RPBE are such single points on r²SCAN+rVV10's structures, and not those methods' own minima or saddles. RPBE has no dispersion term, so can put a state that dispersion binds, as it does a large adsorbed molecule, far too high. Short launches in RPBE start each run, seed its spins, and print the charges of r²SCAN+rVV10's orbitals, which they then hold still. Their energies and forces, of which VASP can warn, aren't used. HSE06's exact exchange is on VASP's coarser grid (PRECFOCK = Fast), which by an estimate puts about 1% of such cases off by 0.02 to 0.05 eV, or over 10% of a small value.", "search": "Paths were searched with the potential PET-MAD (PET-MAD-S 1.6, learned from r²SCAN without spin), with D3(BJ) added. From 1 choice of reacting atoms it relaxed 240 poses with the bonds half made, tried to climb from 1 of them to saddles, and drove the bonds from 78 other starts, and found 2 paths, repeats included. 2 of the lowest paths were then tried in DFT. A path, or another reaction altogether, may exist. Beside those counts, a second search from 21 new starts, with another learned potential, offered DFT no further path. The lowest product was also sought by a second search, from new starts.", "zero_point_terms": "They are harmonic, from the vibrations of 6 atoms at and around the reacting bonds, with all the others held. DFT's are from central differences of 0.03 Å, which soften the turning of an X–H, so that a free H₂'s or HF's reads up to about 200i cm⁻¹. "}, "known_errors": ["For five abstractions of H from silanes and germane by H or Br atoms in the gas, whose measured activation energies are 0.03 to 0.22 eV, r²SCAN+rVV10 and HSE06-D3(BJ) gave no barrier, and CCSD(T) on r²SCAN+rVV10's paths was 67% too low, so all missed our mark. These checks, and any counts of repeated searches, are from calculations in our DFT code, another code. The quickest 26 of 28 steps that were searched afresh in both codes had the same sort of outcome, though in one a search found only a part of the path. Their r²SCAN+rVV10 barriers and other energies differed by a mean 0.018 eV (under 2%), and by at most 0.05 eV but for two reaction energies (0.13 and 0.28 eV), whose searches probably found different products. The other 2 weren't compared.", "In a random 44 steps with a whole barrier, a harder search from another seed moved that by a mean 0.04 eV (3%), and lowered no highest saddle by over 0.05 eV, but in two it found only a barrier 0.3 or 0.5 eV (5 or 48%) higher. Of eight with a partial or stray path, it lowered one by 1.05 eV (75% of those barriers' mean). Of 11 with no barrier, it gave a saddle in one. ", "Energies are electronic ones, extrapolated to no smearing, with no zero-point, thermal or entropy terms and no spin–orbit coupling. They hold for this slab and coverage, and the slab's size wasn't varied for this case."], "doubts": ["Semilocal DFT spreads an unpaired electron too widely, which usually lowers a radical's barriers, and can remove them.", "Spin–orbit coupling is left out. It lowers a free halogen atom more than a bound one, so energies from the gas are too low, slightly for Cl and most for I.", "Some of these results are doubtful; see the notes after them."], "reacting_bonds": {"mechanism_searched": "The radical takes H from Si, and leaves with it.", "where_the_product's_search_began": "directly", "bonds_to_form": ["Cl121–H109"], "bonds_to_break": ["Si85–H109"]}, "outcome": "No path for this step was found, so the barrier is unknown. The search ended thus: “A self-consistent calculation didn't converge.” The product is the lowest that a separate search with the potential found, relaxed by DFT.", "values": [{"quantity": "barrier", "definition": "No path was found.", "eV": null}, {"quantity": "reaction energy", "definition": "The energy of the products apart less that of the reactants apart. It's negative where the step releases energy.", "eV": {"r²SCAN+rVV10": -0.64, "HSE06-D3(BJ)": -0.58, "rev-vdW-DF2": -0.69, "RPBE": -0.76}, "agreement": "The slab's 3 methods with dispersion agree on the sign, and span 0.11 eV, or 17% of r²SCAN+rVV10's value. RPBE, without dispersion, has the same sign as r²SCAN+rVV10.", "zero_point_term_to_add_eV": {"r²SCAN+rVV10": -0.06}}], "states": {"about": "All of these are r²SCAN+rVV10's, unless a key names another method. An atom's number is its place in the cell, and a bonded neighbour is any atom within about 1.3 times the sum of the covalent radii, which at a saddle can be a mere contact. Stiff vibrations are the harmonic ones above 1300 cm⁻¹, of the atoms around the reacting bonds alone. An atom's moment is that within its Voronoi cell. A slab's gap and edges are those of the whole thin slab at its k-points, surface states and underside included, so they aren't the material's own. Where a molecule has no bound empty level, its LUMO is a state of its box. The dipole is the whole cell's, and is positive where its positive end is on top. Bader's charges are from VASP's smooth valence density, in basins that critic2 found, and in tests lay up to 0.23 e from those of our DFT code (about 6% of Si's, and 10% of H's). ", "in_order": [{"state": "the surface before the step", "is": "a minimum", "lengths_Å": {"Si85–H109": 1.49}, "stiff_vibrations_per_cm": [2177], "bonded_neighbours_Å": {"Si85": "H109 1.49, C82 1.88, C83 1.88, C73 1.88", "H109": "Si85 1.49"}, "bader_charges_e": {"Si85": 2.73, "H109": -0.65}, "gap_eV": {"r²SCAN+rVV10": 2.84, "HSE06-D3(BJ)": 3.44}, "band_edges_from_the_vacuum_eV": {"r²SCAN+rVV10": {"highest_filled": -6.13, "lowest_empty": -3.29}, "HSE06-D3(BJ)": {"highest_filled": -6.51, "lowest_empty": -3.07}}, "dipole_e_Å": -1.04}, {"state": "the arriving gas", "is": "an atom of Cl", "bonded_neighbours_Å": {"Cl121": "none"}, "bader_charges_e": {"Cl121": 0.0}, "moments_muB": {"molecule": 1.0, "Cl121": 1.0}}, {"state": "the surface after the step", "is": "a minimum", "bonded_neighbours_Å": {"Si85": "C73 1.88, C82 1.88, C83 1.88"}, "bader_charges_e": {"Si85": 2.06}, "moments_muB": {"cell": 1.0, "Si85": 0.64}, "gap_eV": {"r²SCAN+rVV10": 1.74, "HSE06-D3(BJ)": 2.21}, "band_edges_from_the_vacuum_eV": {"r²SCAN+rVV10": {"highest_filled": -5.37, "lowest_empty": -3.63}, "HSE06-D3(BJ)": {"highest_filled": -5.64, "lowest_empty": -3.43}}, "dipole_e_Å": -1.04}, {"state": "the leaving gas", "is": "a molecule of HCl", "lengths_Å": {"Cl121–H109": 1.28}, "stiff_vibrations_per_cm": [2974], "bonded_neighbours_Å": {"H109": "Cl121 1.28", "Cl121": "H109 1.28"}, "bader_charges_e": {"H109": 0.29, "Cl121": -0.29}, "homo_lumo_gap_eV": {"r²SCAN+rVV10": 7.79, "HSE06-D3(BJ)": 8.3}}]}, "structures": {"about": "Positions in Å of the reacting groups and the atoms that hold them, with the vacuum along +z. The minima and saddles are r²SCAN+rVV10's. The slab is periodic in its plane, so two bonded atoms may be printed a cell apart.", "the surface before the step": "C73 -0.89 4.61 14.65; C82 -3.55 3.08 14.65; C83 -3.55 6.15 14.65; Si85 -2.66 4.61 15.27; H109 -2.66 4.61 16.76", "the surface after the step": "C73 -0.88 4.61 14.66; C82 -3.56 3.07 14.66; C83 -3.56 6.16 14.66; Si85 -2.66 4.61 15.25"}, "notes_on_the_results": {"doubts": ["It ends on a hexagonally stacked bilayer, which is one of this polytype's two sorts of terrace.", "One of the potential's lowest adsorbed complexes reacted as DFT relaxed it, by this step or another, so there may be a way with no barrier."]}, "run_times": ["search for the step's paths with the learned potential PET-MAD and D3(BJ), 2 runs (121 atoms): 1,637 to 2,902 s each on 16 vCPUs (AMD EPYC, Intel Xeon).", "starts for a second search with the learned potential PET-MAD and D3(BJ), 2 runs (121 atoms): 125 to 185 s each on 8 vCPUs (AMD EPYC).", "searches for saddles and their ends with a learned potential, and not DFT, 2 runs (121 atoms): 5 to 13 s each on one shared H100.", "search for the lowest product with the learned potential PET-MAD and D3(BJ) (121 atoms): 115 s on 16 vCPUs (AMD EPYC).", "r²SCAN+rVV10 relaxation in VASP, with the learned potential PET-MAD choosing the steps (120 atoms): 315 s on 16 vCPUs (AMD EPYC).", "r²SCAN+rVV10 single point in VASP, after a rough start in RPBE, 7 runs (119 to 121 atoms): 199 to 406 s each on 32 vCPUs (AMD EPYC, Intel Xeon).", "r²SCAN+rVV10 relaxation of a molecule in VASP, with the learned potential PET-MAD choosing the steps, 2 runs (1 to 2 atoms): 99 to 145 s each on 8 vCPUs (AMD EPYC, Intel Xeon).", "r²SCAN+rVV10 single point of a molecule in VASP, after a rough start in RPBE, 2 runs (1 to 2 atoms): 185 to 266 s each on 8 vCPUs (AMD EPYC, Intel Xeon).", "first guesses at the step's saddles with the learned potential PET-MAD and D3(BJ) (121 atoms): 145 s on 16 vCPUs (AMD EPYC).", "relaxations with a learned potential, and not DFT (119 atoms): 8 s on one shared H100.", "checks of the proposed structures with the learned potential PET-MAD and D3(BJ) (121 atoms): 50 s on 8 vCPUs (AMD EPYC).", "r²SCAN+rVV10 relaxation in VASP, with the learned potential PET-MAD choosing the steps, 6 runs (119 to 121 atoms): 234 to 2,678 s each on 32 vCPUs (AMD EPYC, Intel Xeon).", "rev-vdW-DF2 single point of a molecule in VASP, after a rough start in RPBE, 2 runs (1 to 2 atoms): 35 to 163 s each on 8 vCPUs (AMD EPYC, Intel Xeon).", "RPBE single point of a molecule in VASP, after a rough start in RPBE, 2 runs (1 to 2 atoms): 15 to 61 s each on 8 vCPUs (AMD EPYC, Intel Xeon).", "HSE06-D3(BJ) single point of a molecule in VASP, after a rough start in RPBE, 2 runs (1 to 2 atoms): 28 to 149 s each on 8 vCPUs (AMD EPYC, Intel Xeon).", "rev-vdW-DF2 single point in VASP, after a rough start in RPBE, 4 runs (119 to 120 atoms): 194 to 499 s each on 16 vCPUs (AMD EPYC, Intel Xeon).", "RPBE single point in VASP, after a rough start in RPBE, 4 runs (119 to 120 atoms): 118 to 262 s each on 16 vCPUs (AMD EPYC).", "HSE06-D3(BJ) single point in VASP, after a rough start in RPBE, 4 runs (119 to 120 atoms): 200 to 825 s each on 32 vCPUs (AMD EPYC, Intel Xeon).", "r²SCAN+rVV10 force constants by finite differences in VASP, 4 runs (119 to 120 atoms): 962 to 2,008 s each on 32 vCPUs (AMD EPYC, Intel Xeon).", "r²SCAN+rVV10 force constants by finite differences in VASP, 2 runs (1 to 2 atoms): 241 to 495 s each on 8 vCPUs (AMD EPYC, Intel Xeon).", "r²SCAN+rVV10 search for saddles and their ends in VASP, with the learned potential PET-MAD choosing the steps (121 atoms): 56,936 s on 32 vCPUs (AMD EPYC)."]}